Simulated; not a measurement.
{"formula": "SrPdZn2Al", "space_group": "Imm2", "property": "Bader charges", "method": {"name": "r²SCAN, with Bader's analysis of the density", "program": "our DFT code", "known_error": "In our tests on over 100 crystals, our DFT code's and VASP's mean charges of an element differed by 0.01 e in the median, and by about 0.3 e at most, in perchlorates, where our DFT code's match a calculation with all the electrons."}, "notes": ["Sites are numbered by element in the order of the structure's list, and are given only where an element's atoms differ by 0.05 e or more.", "A Bader charge is not an oxidation state: in a salt it's usually smaller, and in an alloy it also counts how the atoms share the space.", "Our own script averages the atoms' charges, and gives any maximum of the density on a bond between two like atoms of a non-metal or metalloid to those atoms.", "Electrons between the atoms, as in an electride, count as an atom's unless the density has a maximum there."], "structure": {"cell": {"a": 4.217, "b": 4.367, "c": 10.964}, "sites": [["Sr", "2a", 0, 0, 0], ["Pd", "2a", 0, 0, 0.3769], ["Zn", "2a", 0, 0, 0.6148], ["Zn", "2b", 0, 0.5, 0.2508], ["Al", "2b", 0, 0.5, 0.753]], "relaxed_in": "r²SCAN", "starting_structure": "a calculated one from the Alexandria database"}, "values": {"mean_charges_e": {"Sr": 1.38, "Pd": -1.64, "Zn": -0.37, "Al": 1.0}, "charges_of_unlike_sites_e": {"Zn1": -0.69, "Zn2": -0.05}, "mean_basin_volumes_Å3": {"Sr": 18.9, "Pd": 28.2, "Zn": 20.0, "Al": 13.9}}, "ground_state": {"method": "r²SCAN", "program": "our DFT code", "energy_above_hull_meV_per_atom": 61, "magnetic_order": "none"}, "run_times": {"this_property": ["Our DFT code, r²SCAN single point with Bader charges (5 atoms, 864 k-points): 29 s on 4 vCPUs (AMD EPYC)."]}}